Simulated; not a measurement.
{"formula": "NaCoPu2O8", "space_group": "Cmmm", "property": "band gap", "method": {"name": "HSE06, without phonons or spin–orbit coupling", "program": "dft", "known_error": "We have no test on such magnets, and in our tests on four magnetic dioxides of actinides HSE06 missed the measured gap by 0.3 eV on average."}, "notes": ["Whether the gap is direct is judged in the zone of the magnetic cell, which is twice as large as the crystal's primitive cell and folds its bands.", "HSE06 can hold up moments and open a false gap in a compound that is really a metal, as many with one d electron or a mixed valence are.", "HSE06 with spin–orbit coupling isn't set up here for magnets.", "Spin–orbit coupling, which is left out, splits a partly filled f shell, and may change this gap markedly.", "The remaining notes are on the crystal's structure and ground state.", "A partly filled 5f shell has several states in r²SCAN, and a calculation can end in one that is up to 0.1 eV per atom above the lowest, with another gap and another ranking of the magnetic orders.", "r²SCAN puts the filled 5f levels of plutonium too high and the empty ones too low, which can close a gap.", "Without a U, r²SCAN can turn an insulating oxide or halide with moments into a metal.", "r²SCAN can give a metal moments that are too large, or that the real one lacks, and can choose the wrong order."], "caution": "The crystal's structure or ground state is in some doubt; see the notes after the results.", "values": {"band_gap_eV": 0.05, "gap_type": "indirect", "least_direct_gap_eV": 0.12, "band_gap_with_spin_orbit_eV": null}, "structure": {"cell": {"a": 6.536, "b": 6.702, "c": 6.893}, "sites": [["Na", "2a", 0, 0, 0], ["Co", "2d", 0, 0, 0.5], ["Pu", "4l", 0, 0.5, 0.252], ["O", "4i", 0, 0.3196, 0], ["O", "4j", 0, 0.2919, 0.5], ["O", "8o", 0.2155, 0, 0.2668]], "relaxed_in": "r²SCAN", "starting_structure": "a calculated one from the Alexandria database"}, "ground_state": {"method": "r²SCAN", "program": "dft", "energy_above_hull_meV_per_atom": 150, "band_gap_eV": 0.0, "band_gap_with_spin_orbit_eV": 0.0, "magnetic_order": "antiferromagnetic"}, "notes_on_the_results": {"notes": ["The remaining notes are on the crystal's structure and ground state.", "The ground state's moments on plutonium are the spins alone, without the orbital moments that spin–orbit coupling brings. The real moments on plutonium, and their order, may be quite different, or they may vanish."]}, "run_times": {"this_property": ["HSE06 single point with band energies, 3 runs (24 atoms, 54 k-points, spin-polarised): from 15 min (bands at 4 k-points) to 24 min (bands at 7 k-points) on 16 vCPUs (Intel Xeon), summing to 54 min.", "HSE06 single point with band energies (24 atoms, 54 k-points, bands at 7 k-points, spin-polarised): 6.2 min on 32 vCPUs (Intel Xeon).", "PBEsol+U single point, 4 runs (24 atoms, 3×3×3 k-mesh, spin-polarised): 18 to 23 s each on 4 vCPUs (Intel Xeon), summing to 83 s.", "PBEsol+U search for the lowest filling of the orbitals (24 atoms, 3×3×3 k-mesh, spin-polarised, light settings): 17 min on 4 vCPUs (Intel Xeon).", "Together these used 19 vCPU-hours."]}}